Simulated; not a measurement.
{"material": "amorphous Ta₀.₈Nd₀.₂O₂.₃ on GaN", "family": "amorphous insulators on GaN and silicon carbide", "design": {"channel": "GaN", "host": "Ta", "guest": "Nd", "share": 0.2, "nitrogen": 0}, "what": "one cell of amorphous Ta₀.₈Nd₀.₂O₂.₃", "formula": "Nd6Ta24O69", "method": "Quenched from the melt with the learned potential PET-MAD, which also gave the vibrations, and relaxed with its cell in r²SCAN (our DFT code). The gap with vibrations is from one snapshot, so its difference from the gap at rest is noisy. A gap is at Γ. It passes over one filled level for every 20 anions, and up to as many empty ones that are spread over fewer than ten atoms. The optical permittivity is from r²SCAN in VASP.", "check_against_measurements": {"summary": "Barriers for holes were compared with 18 photoemission values from three groups, mostly of simple oxides on GaN. A change of insulator within one group's values was 0.63 eV off, against 1.03 eV for predicting no change, but among the metal oxides alone it was hardly better than predicting no change. Barriers for electrons failed the same check (1.6 eV off, no better than no change), and oxynitrides, the interface's own dipole and the other properties are unchecked.", "properties": {"barrier for holes": {"bar": "missed, with an error in a change of 0.63 eV, where 0.5 was allowed and predicting no change gives 1.03", "least_change_taken_as_resolved": "0.65 eV"}}, "failed": {"barrier for electrons": "an error in a change of 1.63 eV, against a bar of 0.50 and 1.60 for predicting no change"}}, "known_limit": "Against 12 measured cases on GaN and SiC, ten of this method's conduction edges were within about 0.8 eV, as often high as low. MgO's was about 3 eV too low, and that of an oxide of Al and Ti 1.5 eV too high. So a change in the barrier for electrons between insulators was no better than predicting none. Where our DFT code holds a lanthanide's 4f shell in the core, it uses pslibrary's PAW files with an added f projector. That projector was set by agreement with VASP, so a repeat in VASP isn't wholly independent.", "caveats": ["The learned potential treated Nd as La. DFT has Nd with its 4f shell in the core, so the edges leave out any 4f levels.", "By our own rule, a cell is partly crystallised if its cations' strongest Bragg peak is over half a perfect crystal's. Glassy ones have 0.15 to 0.4 of it, and some lie between.", "The hybrid's gaps of these glasses can miss those of real films by about 2 eV either way. Silica's is 9.9 eV against a measured 8.9 (Afanas'ev and Stesmans, 2000), and MgO's barriers on GaN are 2.3 eV for holes and 0.1 for electrons, against a measured 1.2 and 2.8 (Supardan and colleagues, 2019)."], "quench_ps": 14.1, "partly_crystallised": false, "density_g_cm3": 7.702, "optical_permittivity_zz": 4.369, "gap_ev": {"r2scan": 4.056, "hse06": 5.109, "dielectric_dependent_pbe0": 5.681, "dielectric_dependent_pbe0_with_vibrations": 5.437}, "cations": {"Nd": {"anions_around": 8.167, "median_bond_angstrom": 2.493}, "Ta": {"anions_around": 5.792, "median_bond_angstrom": 1.977}}, "largest_force_left_ev_angstrom": 0.037, "structure_from_learned_potential": {"lattice_angstrom": [[11.21, 0.0, 0.0], [0.0, 11.21, 0.0], [0.0, 0.0, 11.21]], "sites_fractional": [["O", 0.791, 0.3338, 0.588], ["Ta", 0.9695, 0.0374, 0.8692], ["Ta", 0.1004, 0.9503, 0.3662], ["O", 0.7627, 0.1353, 0.4466], ["O", 0.5649, 0.3572, 0.0854], ["O", 0.3551, 0.4086, 0.6021], ["O", 0.7331, 0.5502, 0.1153], ["Nd", 0.3747, 0.0894, 0.4351], ["O", 0.5167, 0.592, 0.7253], ["O", 0.9246, 0.4576, 0.7171], ["Ta", 0.1196, 0.2209, 0.6628], ["O", 0.4686, 0.9691, 0.1159], ["O", 0.9348, 0.7396, 0.8053], ["O", 0.3115, 0.5714, 0.3567], ["O", 0.7059, 0.7729, 0.201], ["Ta", 0.0858, 0.2445, 0.2742], ["O", 0.3371, 0.1645, 0.9821], ["O", 0.1147, 0.384, 0.5634], ["Ta", 0.8817, 0.0203, 0.5521], ["O", 0.2557, 0.1674, 0.5965], ["O", 0.6133, 0.3088, 0.3514], ["Ta", 0.5708, 0.8953, 0.2242], ["O", 0.0027, 0.9121, 0.9643], ["O", 0.7627, 0.5531, 0.8616], ["Ta", 0.6788, 0.9635, 0.7903], ["O", 0.3282, 0.9309, 0.593], ["O", 0.8028, 0.0567, 0.8803], ["O", 0.6189, 0.3883, 0.8261], ["Ta", 0.4744, 0.3331, 0.2389], ["O", 0.3787, 0.3429, 0.3867], ["Ta", 0.9781, 0.7863, 0.656], ["O", 0.9968, 0.1929, 0.9457], ["O", 0.5096, 0.9382, 0.3652], ["O", 0.5901, 0.3925, 0.609], ["O", 0.1512, 0.7945, 0.6998], ["O", 0.0563, 0.9351, 0.5304], ["O", 0.1382, 0.3489, 0.7807], ["Ta", 0.7486, 0.4605, 0.7164], ["O", 0.0172, 0.8506, 0.2557], ["O", 0.3471, 0.4277, 0.1575], ["O", 0.5661, 0.6051, 0.9725], ["Ta", 0.3721, 0.6045, 0.1945], ["Nd", 0.9236, 0.4514, 0.4546], ["O", 0.9265, 0.013, 0.3752], ["O", 0.2452, 0.9794, 0.2615], ["Ta", 0.6501, 0.2613, 0.5065], ["Ta", 0.2642, 0.4515, 0.4644], ["O", 0.3624, 0.7674, 0.8324], ["Ta", 0.432, 0.6245, 0.8773], ["O", 0.42, 0.7121, 0.5526], ["O", 0.1951, 0.1902, 0.152], ["Ta", 0.0898, 0.5089, 0.6994], ["O", 0.9768, 0.1621, 0.5956], ["O", 0.3319, 0.62, 0.0229], ["Ta", 0.6612, 0.624, 0.2767], ["O", 0.963, 0.1255, 0.1764], ["O", 0.0111, 0.6638, 0.0752], ["O", 0.0297, 0.3586, 0.128], ["O", 0.525, 0.5188, 0.2578], ["O", 0.031, 0.5851, 0.3368], ["Ta", 0.3128, 0.0539, 0.1105], ["Ta", 0.8185, 0.1215, 0.2804], ["O", 0.6199, 0.6966, 0.4283], ["Ta", 0.9074, 0.266, 0.0657], ["O", 0.745, 0.0439, 0.6481], ["Nd", 0.1619, 0.7615, 0.9323], ["O", 0.1347, 0.1241, 0.384], ["Ta", 0.2667, 0.779, 0.5691], ["Nd", 0.3408, 0.0356, 0.7952], ["O", 0.9968, 0.6297, 0.5946], ["Nd", 0.8168, 0.7181, 0.9881], ["Ta", 0.6666, 0.4542, 0.9936], ["Ta", 0.5836, 0.6957, 0.5952], ["O", 0.7689, 0.2343, 0.164], ["O", 0.6925, 0.8419, 0.9011], ["O", 0.9487, 0.962, 0.7185], ["O", 0.8084, 0.3586, 0.969], ["Ta", 0.4603, 0.3791, 0.729], ["O", 0.706, 0.0079, 0.2285], ["O", 0.1426, 0.5741, 0.838], ["Ta", 0.0695, 0.6942, 0.226], ["O", 0.4105, 0.2346, 0.7698], ["O", 0.4822, 0.733, 0.2102], ["O", 0.2298, 0.7079, 0.1913], ["O", 0.6199, 0.8348, 0.6701], ["Nd", 0.2287, 0.3365, 0.9836], ["O", 0.9277, 0.2707, 0.3429], ["O", 0.7282, 0.5901, 0.6162], ["O", 0.2157, 0.5867, 0.5843], ["O", 0.4251, 0.1755, 0.2246], ["O", 0.54, 0.0316, 0.8273], ["O", 0.8513, 0.847, 0.5556], ["O", 0.2522, 0.9492, 0.9969], ["O", 0.3723, 0.4619, 0.8555], ["O", 0.1956, 0.805, 0.4201], ["O", 0.1532, 0.3771, 0.3468], ["O", 0.5307, 0.1606, 0.5497], ["O", 0.124, 0.1014, 0.7872], ["O", 0.7792, 0.5399, 0.3458]]}, "structure_after_r2scan": {"lattice_angstrom": [[11.591, -0.21, -0.272], [-0.21, 10.744, 0.39], [-0.272, 0.39, 10.952]], "sites_fractional": [["O", 0.7602, 0.3396, 0.6139], ["Ta", 0.0031, 0.0389, 0.8622], ["Ta", 0.0919, 0.9515, 0.3776], ["O", 0.7721, 0.15, 0.429], ["O", 0.5566, 0.3358, 0.0812], ["O", 0.3488, 0.4414, 0.6018], ["O", 0.7319, 0.532, 0.1296], ["Nd", 0.3661, 0.0617, 0.4409], ["O", 0.5086, 0.5997, 0.7245], ["O", 0.9344, 0.4595, 0.7109], ["Ta", 0.1282, 0.2225, 0.6434], ["O", 0.4628, 0.9707, 0.089], ["O", 0.9307, 0.7298, 0.8162], ["O", 0.3244, 0.5508, 0.3653], ["O", 0.6979, 0.7688, 0.2034], ["Ta", 0.0723, 0.2569, 0.2385], ["O", 0.327, 0.1701, 0.9779], ["O", 0.116, 0.4076, 0.5469], ["Ta", 0.875, 0.0316, 0.5368], ["O", 0.2448, 0.213, 0.5382], ["O", 0.6084, 0.2744, 0.3482], ["Ta", 0.5632, 0.8978, 0.2089], ["O", 0.0193, 0.9084, 0.972], ["O", 0.7539, 0.5645, 0.8862], ["Ta", 0.7116, 0.987, 0.7931], ["O", 0.331, 0.9734, 0.6507], ["O", 0.8469, 0.1041, 0.8944], ["O", 0.6159, 0.3891, 0.816], ["Ta", 0.4806, 0.3132, 0.2328], ["O", 0.3848, 0.3044, 0.3867], ["Ta", 0.973, 0.7934, 0.666], ["O", 0.0435, 0.1986, 0.9274], ["O", 0.5027, 0.9356, 0.3466], ["O", 0.5498, 0.3497, 0.5782], ["O", 0.1334, 0.8211, 0.73], ["O", 0.0352, 0.9527, 0.5436], ["O", 0.1552, 0.3435, 0.7614], ["Ta", 0.7726, 0.4593, 0.7407], ["O", 0.0183, 0.8255, 0.2845], ["O", 0.3504, 0.4168, 0.1531], ["O", 0.5573, 0.5766, 0.9796], ["Ta", 0.3712, 0.5915, 0.1981], ["Nd", 0.9132, 0.4139, 0.4724], ["O", 0.9118, 0.0161, 0.3617], ["O", 0.2291, 0.9711, 0.2621], ["Ta", 0.6428, 0.2234, 0.5227], ["Ta", 0.2767, 0.4023, 0.4529], ["O", 0.3565, 0.7684, 0.8129], ["Ta", 0.4279, 0.6099, 0.8812], ["O", 0.4318, 0.7693, 0.5699], ["O", 0.183, 0.1837, 0.1386], ["Ta", 0.1049, 0.5192, 0.698], ["O", 0.9759, 0.1898, 0.5788], ["O", 0.3293, 0.6271, 0.0185], ["Ta", 0.655, 0.6166, 0.2961], ["O", 0.939, 0.1203, 0.149], ["O", 0.0066, 0.6596, 0.0813], ["O", 0.0179, 0.3518, 0.0832], ["O", 0.5244, 0.5022, 0.2646], ["O", 0.0135, 0.5528, 0.3413], ["Ta", 0.2994, 0.0527, 0.1156], ["Ta", 0.8099, 0.1396, 0.2561], ["O", 0.608, 0.6927, 0.4383], ["Ta", 0.9026, 0.2402, 0.0053], ["O", 0.7469, 0.0914, 0.6361], ["Nd", 0.1561, 0.749, 0.9409], ["O", 0.1137, 0.1255, 0.3626], ["Ta", 0.2872, 0.8045, 0.6345], ["Nd", 0.3901, 0.0264, 0.8456], ["O", 0.0079, 0.6477, 0.594], ["Nd", 0.8222, 0.7133, 0.0072], ["Ta", 0.6791, 0.4345, 0.005], ["Ta", 0.5874, 0.7138, 0.6088], ["O", 0.7724, 0.2645, 0.1181], ["O", 0.7356, 0.8806, 0.9291], ["O", 0.9149, 0.9723, 0.7284], ["O", 0.8102, 0.3565, 0.9112], ["Ta", 0.4664, 0.3766, 0.7177], ["O", 0.6929, 0.0245, 0.2117], ["O", 0.1328, 0.5468, 0.8623], ["Ta", 0.0684, 0.6731, 0.2376], ["O", 0.4036, 0.2249, 0.7499], ["O", 0.4793, 0.7273, 0.2052], ["O", 0.2234, 0.6805, 0.1981], ["O", 0.6405, 0.8508, 0.6946], ["Nd", 0.2144, 0.3441, 0.9729], ["O", 0.926, 0.281, 0.3137], ["O", 0.7179, 0.5968, 0.6442], ["O", 0.2262, 0.6273, 0.6435], ["O", 0.4138, 0.1511, 0.2242], ["O", 0.587, 0.0619, 0.8347], ["O", 0.8369, 0.8572, 0.5579], ["O", 0.2546, 0.9349, 0.001], ["O", 0.3724, 0.4488, 0.8557], ["O", 0.2142, 0.8643, 0.4748], ["O", 0.1609, 0.3751, 0.3123], ["O", 0.5325, 0.103, 0.5462], ["O", 0.1367, 0.084, 0.7609], ["O", 0.7692, 0.5324, 0.3762]]}, "run_times": ["r²SCAN and HSE06 on the channel's crystal in our DFT code (4 atoms): 11 s on 16 vCPUs (Intel Xeon).", "melt, quench and vibrations of the glass with PET-MAD, 6 runs (99 atoms): 1,035 to 1,217 s each on 4 vCPUs (Intel Xeon).", "r²SCAN relaxation of the glass in our DFT code, 6 runs (99 atoms): 221 to 870 s each on 16 vCPUs (AMD EPYC, Intel Xeon).", "levels of the glass in our DFT code, once with HSE06 and twice with dielectric-dependent PBE0, 6 runs (99 atoms): 238 to 509 s each on 16 vCPUs (AMD EPYC, Intel Xeon).", "melt and quench of the insulator on the channel with PET-MAD, 10 runs (276 atoms): 773 to 1,729 s each on 16 vCPUs (AMD EPYC, Intel Xeon).", "r²SCAN relaxation of the stack in our DFT code, 10 runs (366 atoms): 447 to 1,585 s each on 16 vCPUs (AMD EPYC, Intel Xeon)."]}